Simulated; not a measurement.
{"formula": "Ti5Ta2Pd", "space_group": "Fmm2", "property": "Bader charges", "method": {"name": "r²SCAN, with Bader's analysis of the density", "program": "our DFT code", "known_error": "In our tests on over 100 crystals, our DFT code's and VASP's mean charges of an element differed by 0.01 e in the median, and by about 0.3 e at most, in perchlorates, where our DFT code's match a calculation with all the electrons."}, "notes": ["Sites are numbered by element in the order of the structure's list, and are given only where an element's atoms differ by 0.05 e or more.", "A Bader charge is not an oxidation state: in a salt it's usually smaller, and in an alloy it also counts how the atoms share the space.", "Our own script averages the atoms' charges, and gives any maximum of the density on a bond between two like atoms of a non-metal or metalloid to those atoms.", "Electrons between the atoms, as in an electride, count as an atom's unless the density has a maximum there.", "The values leave out spin–orbit coupling."], "caution": "The crystal's structure or ground state is in some doubt; see the notes after the results.", "values": {"mean_charges_e": {"Ti": 0.86, "Ta": -1.2, "Pd": -1.89}, "charges_of_unlike_sites_e": {"Ti1": 0.62, "Ti2": 0.94, "Ti3": 0.9}, "mean_basin_volumes_Å3": {"Ti": 12.4, "Ta": 24.2, "Pd": 23.9}}, "structure": {"cell": {"a": 6.432, "b": 9.084, "c": 9.189}, "sites": [["Ti", "4a", 0, 0, 0], ["Ti", "8b", 0.25, 0.25, 0.0303], ["Ti", "8d", 0.2418, 0, 0.2706], ["Ta", "8c", 0, 0.2398, 0.7856], ["Pd", "4a", 0, 0, 0.5261]], "relaxed_in": "r²SCAN", "starting_structure": "a calculated one from the Alexandria database"}, "ground_state": {"method": "r²SCAN", "program": "our DFT code", "energy_above_hull_meV_per_atom": 104, "magnetic_order": "ferromagnetic", "kind_of_order_is_decided_in_this_method": false}, "notes_on_the_results": {"notes": ["The remaining notes are on the crystal's structure and ground state.", "The magnetic order is undecided, since the lowest states are too close to rank with confidence. DFT often gives a metal weak moments that the real one lacks, so this one's may not be real."]}, "run_times": {"this_property": ["Our DFT code, r²SCAN single point with Bader charges (8 atoms, 768 k-points, spin-polarised): 64 s on 16 vCPUs (AMD EPYC)."]}}